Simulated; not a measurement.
{"formula": "Sr3In2Si2", "space_group": "Immm", "property": "electric field gradients and quadrupole couplings", "method": {"name": "r²SCAN", "program": "dft", "known_error": "In our tests on 74 crystals, 83 quadrupole couplings of various elements lay typically 10% from the measured ones, and within 25% four times in five, though small ones can be far off."}, "notes": ["The gradients are for atoms at rest. Vzz is the tensor's principal value of largest size. A coupling is the size of eQVzz/h, for the isotope's tabulated quadrupole moment Q (Stone, IAEA, INDC(NDS)-0833, 2021). A site's number counts its element's sites in the structure's order.", "Spin–orbit coupling is left out, which can move the gradients at and beside In. In our tests it moved some heavy elements' by next to nothing, and Bi's in Bi₂Se₃ by over half."], "caution": "Some of these results are doubtful; see the notes after them.", "structure": {"cell": {"a": 4.343, "b": 4.875, "c": 19.949}, "sites": [["Sr", "2a", 0, 0, 0], ["Sr", "4j", 0.5, 0, 0.1869], ["In", "4i", 0, 0, 0.4301], ["Si", "4j", 0.5, 0, 0.3535]], "relaxed_in": "r²SCAN", "starting_structure": "a calculated one from the Alexandria database"}, "values": {"sites": {"Sr1": {"Vzz_1e21_V_per_m2": -4.23, "asymmetry": 0.25, "isotope": "87Sr", "quadrupole_coupling_size_MHz": 31.2, "highest_NQR_line_MHz": 5.17}, "Sr2": {"Vzz_1e21_V_per_m2": 0.57, "asymmetry": 0.47, "isotope": "87Sr", "quadrupole_coupling_size_MHz": 4.23, "highest_NQR_line_MHz": 0.692}, "In": {"Vzz_1e21_V_per_m2": 3.82, "asymmetry": 0.25, "Vzz_axis": "along b", "isotope": "115In", "quadrupole_coupling_size_MHz": 71.2, "highest_NQR_line_MHz": 11.8}, "Si": {"Vzz_1e21_V_per_m2": -1.59, "asymmetry": 0.35}}}, "ground_state": {"method": "r²SCAN", "program": "dft", "energy_above_hull_meV_per_atom": 67, "magnetic_order": "none"}, "notes_on_the_results": {"notes": ["By Löwdin's projections, In's p orbital along the axis of Vzz holds 0.84 electrons, and the two across it 0.71 each on average. These counts move charge from anions to cations, so they compare only between sites with like neighbours, and to about 0.03 electron. In our tests an imbalance of under 0.2 electron followed the gradient poorly.", "At Sr1, Sr2 and Si, a coarser mesh of k-points may change the gradient by up to a quarter, or by 0.04 × 10²¹ V/m² where it is small."]}, "run_times": {"this_property": ["r²SCAN single point with electric field gradients, 2 runs (7 atoms): 10 s (1,125 k-points) and 18 s (2,160 k-points) on 16 vCPUs.", "r²SCAN single point (7 atoms, 480 k-points): 38 s on 4 vCPUs (Intel Xeon).", "Together these used 10 vCPU-minutes."]}}